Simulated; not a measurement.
{"step": "CH2* + O* → CH* + OH*", "face": "Mo(110)", "about": "Part of a network of reactions for the thermal atomic layer deposition of Mo on itself. The slab was cut from the crystal at rev-vdW-DF2's lattice (a = 3.149 Å), and is 6.7 Å thick, with its lowest 50% of atoms held. In rev-vdW-DF2's tests of this slab with Cl, CO and an adatom, a finer k-mesh than the energies' moved an energy of adsorption by up to 0.03 eV (1.5%), a wider cell (where the site was the same) by 0.02 eV (0.8%), and more held layers by 0.02 eV (0.9%), where the percentages are of those energies' mean size. ", "method": "Plane-wave PAW DFT in our DFT code. rev-vdW-DF2 made the structures and vibrations, from starts that learned potentials proposed, and r²SCAN+rVV10, optB88-vdW and RPBE are single points on those structures. optB88-vdW is close kin to rev-vdW-DF2, so their agreement shows little, and RPBE has no dispersion, so it binds large fragments too weakly. A star marks what is adsorbed. Each fragment is alone in its cell on a clean face, where a film that grows is crowded and rough. Energies are electronic, with no zero-point energy unless they say so. The slab is Mo64, with its lowest 32 atoms held, in a cell of 1.12 nm² by 22.5 Å, with a dipole correction. Its k-mesh is 2×2 shifted for structures and 3×3 for energies, which are extrapolated from a Gaussian smearing of 0.2 eV. Each energy had a search for lower electronic states. rev-vdW-DF2's also tested for a magnet, and the other methods have spin only where it found one. Wavenumbers are with the slab held still, so by the reduced mass the stretch of a bond to one of its atoms is too low, by up to about half where that atom is much the lighter. Reactants and products are each at their lowest found, and apart, from runs that aren't among those timed here. Atoms count as bonded within 1.22 times the sum of their covalent radii plus 0.1 Å, and hollows of different stacking aren't told apart.", "search": "The learned potential PET-MAD began 18 scans and 40 guesses with the bonds half made, and refined the lowest, which it also tried at 24 other places. Another learned potential climbed from 32 copies of the lowest tops. DFT tried 2 of the lowest paths, and a lower one may exist. Moves between sites and conformers are taken to be faster than the step. One calculator jumped between all these structures, which is the likely cause of any warning on its trajectory's energy.", "known_errors": ["Against 15 barriers of small molecules on Ru, Rh, Ir and NiAl, derived from measurements (three are those of functionals that match molecular beams, one of them RPBE), the mean absolute error was 0.41 eV (46% of the mean size) in rev-vdW-DF2, 0.50 (55%) in r²SCAN+rVV10, 0.35 (39%) in optB88-vdW and 0.16 (18%) in RPBE. On average rev-vdW-DF2 put the 7 from the gas 0.56 eV (77%) too low, the 5 splittings on the surface 0.29 eV (31%) too low and the 3 recombinations 0.28 eV (22%) too high. In rev-vdW-DF2, 29 differences between them of over 0.2 eV (0.87 on average) were 58% off, and 86% had the right sign. So rev-vdW-DF2 missed our pass mark (0.2 eV and 25%, with differences under 50% off and 85% right in sign). RPBE met it. Trends between faces are barely tested. No measured case had a halogen, a precursor or a large ligand, or was on Mo or a silicide.", "A random 162 steps were searched again on PET-MAD alone, about three times as hard and from another seed. In rev-vdW-DF2 its top was over 0.1 eV lower (about 14% of a typical barrier) in 24, and that much higher in 11. Only 10 of the lower ones were converged saddles that lead to the products, and those were at most 0.5 eV lower.", "As a test of the program alone, VASP made r²SCAN+rVV10 single points on the same structures for 1099 steps of smaller fragments without spin. Its barriers differed from our DFT code's by a mean 0.004 eV (0.6% of their mean size), and by at most 0.03."], "outcome": "The top is a saddle that was converged on DFT's forces, with a negative curvature along its mode. DFT relaxations from its two sides gave the structures before and after it. Those could stop at 0.05 eV/Å, so either may be a shelf and no true minimum.", "top_above_the_reactants_eV": {"rev-vdW-DF2": 1.12, "r²SCAN+rVV10": 1.19, "optB88-vdW": 1.17, "RPBE": 1.16, "range": "0.07 eV, 6% of their mean size (0.07 eV without RPBE)"}, "reaction_energy_eV": {"rev-vdW-DF2": 0.34, "r²SCAN+rVV10": 0.32, "optB88-vdW": 0.35, "RPBE": 0.35, "range": "0.03 eV, 9% of their mean size (0.03 eV without RPBE)", "signs": "agree"}, "rates": {"about": "By transition-state theory, at kT/h over the highest in free energy of the top and the two sides, with no tunnelling, diffusion or count of equivalent paths. Where two fragments meet, a constant is per site, and is to be multiplied by both coverages. The adsorbate's atoms vibrate harmonically on a rigid slab, with imaginary modes and those under 50 cm⁻¹ raised to that, which understates the entropy of what is loosely bound.", "°C": [200, 300, 400], "forward": {"rev-vdW-DF2_zero_point_change_to_the_top_eV": -0.09, "rev-vdW-DF2_prefactor_over_the_top_at_300_°C_per_s": "2.4e+12", "log10_rate_constant_per_s": {"rev-vdW-DF2": [1.4, 3.3, 4.7], "r²SCAN+rVV10": [0.6, 2.7, 4.1], "optB88-vdW": [0.8, 2.9, 4.3], "RPBE": [1.0, 3.0, 4.4], "range": [0.8, 0.6, 0.6], "range_without_RPBE": [0.8, 0.6, 0.6]}}, "backward": {"rev-vdW-DF2_zero_point_change_to_the_top_eV": -0.15, "rev-vdW-DF2_prefactor_over_the_top_at_300_°C_per_s": "5.7e+12", "log10_rate_constant_per_s": {"rev-vdW-DF2": [6.0, 7.2, 8.1], "r²SCAN+rVV10": [5.1, 6.4, 7.4], "optB88-vdW": [5.5, 6.8, 7.7], "RPBE": [5.7, 7.0, 7.9], "range": [0.9, 0.8, 0.7], "range_without_RPBE": [0.9, 0.8, 0.7]}}}, "in_rev-vdW-DF2": {"apart": {"CH2*": "C to 3 Mo; H to 1 Mo", "O*": "O to 3 Mo", "CH*": "C to 4 Mo", "OH*": "O to 3 Mo"}, "along_the_path": {"before": {"eV_against_the_top_on_the_structures_mesh": -1.2, "parting_C1–H2_Å": 1.15, "forming_H2–O4_Å": 2.9, "bonded": "C to 3 Mo; H to 1 Mo; O to 3 Mo"}, "top": {"eV_against_the_top_on_the_structures_mesh": 0.0, "parting_C1–H2_Å": 1.57, "forming_H2–O4_Å": 1.24, "bonded": "C to 3 Mo; H to 1 Mo; O to 3 Mo"}, "after": {"eV_against_the_top_on_the_structures_mesh": -0.87, "parting_C1–H2_Å": 3.64, "forming_H2–O4_Å": 0.97, "bonded": "C to 4 Mo; O to 3 Mo"}}, "at_the_top": {"bonds_to_the_slab_Å": {"C1–Mo(s)": [2.11, 2.18, 2.2], "H2–Mo(s)": [1.99], "O4–Mo(s)": [2.11, 2.12, 2.23]}, "own_bonds_Å": {"C1–H3": 1.1, "H2–O4": 1.24}, "bader_charge_e": -1.69, "bader_charges_e": {"C1": -1.04, "H2": 0.4, "H3": 0.06, "O4": -1.11}, "work_function_eV": {"clean": 4.84, "with_it": 4.75}, "d_band_centre_of_the_bonded_atoms_when_clean_eV": -0.21, "largest_move_of_a_slab_atom_Å": 0.13, "wavenumbers_cm-1": "1448i 256 309 349 413 459 525 576 621 836 1415 2958", "structure_Å": "C1 0.00 0.00 1.39; H2 -0.50 1.47 1.63; H3 0.08 -0.31 2.44; O4 -1.02 2.56 1.38; Mo(s) 1.40 0.83 0.04; Mo(s) -0.53 -1.66 0.08; Mo(s) -1.54 0.84 0.05; Mo(s) 0.41 3.39 0.07; Mo(s) -2.41 3.46 0.05"}}, "run_times": ["a search for a fragment's poses with the learned potential PET-MAD (67 atoms): 75 s on 16 vCPUs (AMD EPYC).", "a search for a step's saddles with the learned potential PET-MAD (68 atoms): 876 s on 16 vCPUs (AMD EPYC).", "rev-vdW-DF2 search for a saddle and its ends in our DFT code, with the learned potential PET-MAD choosing the steps (68 atoms): 652 s on 16 vCPUs (AMD EPYC).", "rev-vdW-DF2 relaxation of a slab in our DFT code (64 atoms): 29 s on 16 vCPUs (AMD EPYC).", "rev-vdW-DF2 single point on a slab in our DFT code, with a search for lower electronic states, 3 runs (64 to 68 atoms): 19 to 243 s each on 16 vCPUs (AMD EPYC).", "r²SCAN+rVV10 single point on a slab in our DFT code, with a search for lower electronic states, 2 runs (64 to 68 atoms): 123 to 136 s each on 16 vCPUs (AMD EPYC).", "optB88-vdW single point on a slab in our DFT code, with a search for lower electronic states, 2 runs (64 to 68 atoms): 37 to 45 s each on 16 vCPUs (AMD EPYC).", "RPBE single point on a slab in our DFT code, with a search for lower electronic states, 2 runs (64 to 68 atoms): 32 to 145 s each on 16 vCPUs (AMD EPYC, Intel Xeon).", "searches for saddles and their ends with a learned potential, and not DFT (68 atoms): 14 s on one shared H100.", "rev-vdW-DF2 force constants of an adsorbate by finite differences in our DFT code (68 atoms): 285 s on 16 vCPUs (AMD EPYC)."]}